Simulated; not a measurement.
{"formula": "Ba2CeThN4", "space_group": "P2/m", "property": "electric field gradients and quadrupole couplings", "method": {"name": "r²SCAN", "program": "dft", "known_error": "In our tests on 74 crystals, 83 quadrupole couplings of various elements lay typically 10% from the measured ones, and within 25% four times in five, though small ones can be far off."}, "notes": ["The gradients are for atoms at rest. Vzz is the tensor's principal value of largest size. A coupling is the size of eQVzz/h, for the isotope's tabulated quadrupole moment Q (Stone, IAEA, INDC(NDS)-0833, 2021). A site's number counts its element's sites in the structure's order.", "Spin–orbit coupling is left out, which can move the gradients at and beside Ce and Th. In our tests it moved some heavy elements' by next to nothing, and Bi's in Bi₂Se₃ by over half.", "We haven't compared a gradient at Th with measurement, so the known error doesn't cover it.", "The remaining notes are on the crystal's structure and ground state.", "With spin–orbit coupling a gap in r²SCAN is usually too narrow, so it needn't be nearer the real one than the gap without."], "caution": "Some of these results are doubtful; see the notes after them.", "structure": {"cell": {"a": 6.464, "b": 3.736, "c": 6.756, "beta": 108.59}, "sites": [["Ba", "1a", 0, 0, 0], ["Ba", "1e", 0.5, 0.5, 0], ["Ce", "1f", 0, 0.5, 0.5], ["Th", "1g", 0.5, 0, 0.5], ["N", "2m", 0.2283, 0, 0.693], ["N", "2n", 0.2654, 0.5, 0.3057]], "relaxed_in": "r²SCAN", "starting_structure": "a calculated one from the Alexandria database"}, "values": {"sites": {"Ba1": {"Vzz_1e21_V_per_m2": -22.2, "asymmetry": 0.07, "isotope": "137Ba", "quadrupole_coupling_size_MHz": 127, "highest_NQR_line_MHz": 63.3}, "Ba2": {"Vzz_1e21_V_per_m2": -20.2, "asymmetry": 0.05, "isotope": "137Ba", "quadrupole_coupling_size_MHz": 115, "highest_NQR_line_MHz": 57.8}, "Ce": {"Vzz_1e21_V_per_m2": null}, "Th": {"Vzz_1e21_V_per_m2": 43.7, "asymmetry": 0.07, "isotope": "229Th", "quadrupole_coupling_size_MHz": 3283, "highest_NQR_line_MHz": 984}, "N1": {"Vzz_1e21_V_per_m2": -0.97, "asymmetry": 0.91, "Vzz_axis": "towards a neighbouring Th", "isotope": "14N", "quadrupole_coupling_size_MHz": 0.478, "highest_NQR_line_MHz": 0.467}, "N2": {"Vzz_1e21_V_per_m2": 1.14, "asymmetry": 0.48, "Vzz_axis": "at 36° to its shortest bond (to Ce)", "isotope": "14N", "quadrupole_coupling_size_MHz": 0.563, "highest_NQR_line_MHz": 0.489}}}, "ground_state": {"method": "r²SCAN", "program": "dft", "energy_above_hull_meV_per_atom": 36, "magnetic_order": "none"}, "notes_on_the_results": {"notes": ["In 10²¹ V/m², Vzz comes out as +17.6 (asymmetry 0.03) at Ce. That isn't given as a value, since the f shell may be partly filled, and this calculation can't be relied on for which of its orbitals are filled.", "By Löwdin's projections, N1's p orbital along the axis of Vzz holds 1.39 electrons, and the two across it 1.36 each on average; N2's p orbital along the axis of Vzz holds 1.35 electrons, and the two across it 1.39 each on average. These counts move charge from anions to cations, so they compare only between sites with like neighbours, and to about 0.03 electron. In our tests an imbalance of under 0.2 electron followed the gradient poorly.", "Where the asymmetry is near 1, Vzz's sign and axis say little.", "The remaining notes are on the crystal's structure and ground state.", "In r²SCAN, a gap as narrow as this crystal's is often half the real one, or less."]}, "run_times": {"this_property": ["r²SCAN single point with electric field gradients (8 atoms, 240 k-points): 67 s on 4 vCPUs (Intel Xeon).", "r²SCAN single point (8 atoms, 240 k-points): 54 s on 4 vCPUs (Intel Xeon).", "Together these used 8.1 vCPU-minutes."]}}